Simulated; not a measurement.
{"formula": "Tl5Te2Cl", "space_group": "I4/mcm", "property": "surface energy and band edges", "of": {"face": "(1 0 1)", "termination": "half a plane of Tl, with Te at 1.18 Å, Tl at 1.47 Å, Cl at 1.87 Å, Tl at 2.28 Å, Te at 2.57 Å and 3 Tl at 3.71 Å beneath it as cut"}, "method": {"name": "r²SCAN+rVV10 on a slab, with HSE06 for the band edges that are marked so", "program": "dft", "known_error": "In our tests on ten faces, ionisation energies were on average 0.4 eV off in HSE06 and 0.8 in r²SCAN, and up to 1.1 and 1.7 too low (MgO), and seven faces' affinities 0.3 and 0.4 eV off on average, and up to 0.9 and 1.2; the surface energy is untested."}, "notes": ["The cut leaves half of one plane on each side, and a face that ends in a whole plane can have very different values.", "The slab is bare and stoichiometric. A learned potential (PET-OMat) chose its cut and starting positions, from which r²SCAN+rVV10 relaxed it, with its middle held. A reconstruction may have been missed.", "The remaining notes are on the crystal's structure and ground state.", "The ground state's two gaps alone don't show whether spin–orbit coupling has inverted the bands."], "caution": "Some of these results are doubtful; see the notes after them.", "values": {"surface_energy_J_per_m2": 0.32, "ionisation_energy_eV": 3.83, "electron_affinity_eV": 3.71, "ionisation_energy_hse06_eV": 3.79, "electron_affinity_hse06_eV": 3.57, "gap_at_face_eV": 0.12, "tensile_surface_stress_averaged_over_directions_N_per_m": 0.2, "outer_atoms_move_out_from_slab_middle_A": {"Tl": {"least": -0.28, "greatest": -0.17}}}, "structure": {"cell": {"a": 8.999, "c": 12.658}, "sites": [["Tl", "4c", 0, 0, 0], ["Tl", "16l", 0.1487, 0.6487, 0.1564], ["Te", "8h", 0.3448, 0.8448, 0], ["Cl", "4a", 0, 0, 0.25]], "relaxed_in": "r²SCAN+rVV10", "starting_structure": "a calculated one from the Materials Cloud three-dimensional crystals database, as copied in the data set Massive Atomic Diversity", "slab": {"atoms": 96, "thickness_A": 22.0, "surface_cell": {"a": 8.97, "b": 15.57, "gamma": 90.2}}}, "ground_state": {"method": "r²SCAN+rVV10", "program": "dft", "energy_above_hull_meV_per_atom": 8, "magnetic_order": "none"}, "notes_on_the_results": {"notes": ["The cut breaks 8.6 Tl–Te (3.38 to 3.40 Å) and 7.2 Tl–Cl (3.16 to 3.63 Å) bonds per nm², besides 11.4 Tl–Tl (3.50 to 3.78 Å) contacts, for the two new faces together.", "The values leave out spin–orbit coupling, which takes the crystal's gap from 0.12 to 0.07 eV, and can move both band edges. If it inverts the bands, the real face may have states that cross the gap.", "The remaining notes are on the crystal's structure and ground state.", "Another structure of this formula, one built by analogy with a form of Tl₅Se₂Cl, in space group P4/ncc, lies 6 meV per atom below the crystal.", "In r²SCAN+rVV10, a gap as narrow as this crystal's is often half the real one, or less."]}, "run_times": {"this_property": ["The learned potential PET-OMat, first guess at the structure, which DFT may not use (16 atoms): 12 s on 4 vCPUs (AMD EPYC).", "The learned potential PET-OMat, screening and relaxations of candidate slabs, 3 runs (at most 128 atoms): from 95 s (1 face) to 9.7 min (12 faces) on 16 vCPUs (AMD EPYC), summing to 13 min.", "r²SCAN+rVV10 relaxation in a fixed cell, 6 runs (cell with vacuum): from 25 s (32 atoms, 9 k-points, 4 steps) to 3.2 min (96 atoms, 6 k-points, 6 steps) on 16 vCPUs (Intel Xeon), summing to 8.5 min.", "r²SCAN+rVV10 single point, 9 runs: from 11 s (32 atoms, 4 k-points, cell with vacuum) to 3.0 min (96 atoms, 8 k-points, cell with vacuum) on 16 vCPUs (Intel Xeon), summing to 7.9 min.", "r²SCAN+rVV10 single point, 3 runs: from 37 s to 58 s (both of those: 16 atoms, 96 k-points) on 4 vCPUs (Intel Xeon), summing to 2.4 min.", "r²SCAN+rVV10 single point with band energies, 3 runs (cell with vacuum): from 43 s (48 atoms, 16 k-points, bands at 11 k-points) to 6.0 min (96 atoms, 8 k-points, bands at 17 k-points) on 16 vCPUs (Intel Xeon), summing to 8.1 min.", "r²SCAN+rVV10 single point with band energies, 2 runs (16 atoms, bands at 1 k-point): 17 s (3×3×3 k-mesh) and 25 s (75 k-points) on 4 vCPUs (Intel Xeon).", "HSE06 single point with band energies, 3 runs (16 atoms, 3×3×3 k-mesh): from 43 s (bands at 2 k-points) to 51 s (bands at 3 k-points) on 16 vCPUs (AMD EPYC), summing to 2.3 min.", "HSE06 single point, 3 runs (4 k-points, cell with vacuum): from 72 s (32 atoms) to 5.7 min (64 atoms) on 16 vCPUs (Intel Xeon), summing to 8.2 min.", "Together these used 13 vCPU-hours.", "These runs were for 3 cuts of its faces together."]}}